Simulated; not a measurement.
{"formula": "AlP3O9", "space_group": "P2_1/c", "property": "surface energy and band edges", "of": {"face": "(0 1 1)", "termination": "AlO3, with P at 0.77 Å beneath it as cut"}, "method": {"name": "r²SCAN on a slab, with HSE06 for the band edges that are marked so", "program": "dft", "known_error": "In our tests on ten faces, ionisation energies were on average 0.4 eV off in HSE06 and 0.8 in r²SCAN, and up to 1.1 and 1.7 too low (MgO), and seven faces' affinities 0.3 and 0.4 eV off on average, and up to 0.9 and 1.2; the surface energy is untested."}, "notes": ["The band edges are the crystal's own, and leave out the face's states in the gap.", "The cut isn't flat, but goes round some atoms.", "The cut breaks 5.8 Al–O (1.86 to 1.89 Å) bonds per nm², for the two new faces together.", "The slab is bare and stoichiometric. A learned potential (PET-OMat) chose its cut and starting positions, from which r²SCAN relaxed it, with its middle held. A reconstruction may have been missed.", "The remaining notes are on the crystal's structure and ground state.", "The gap in r²SCAN is typically 20 to 30% too narrow, by our tests."], "caution": "Some of these results are doubtful; see the notes after them.", "values": {"surface_energy_J_per_m2": 0.84, "ionisation_energy_eV": 8.58, "electron_affinity_eV": 1.77, "ionisation_energy_hse06_eV": 9.48, "electron_affinity_hse06_eV": 1.55, "gap_at_face_eV": 2.65, "filled_surface_states_above_valence_top_eV": 1.98, "empty_surface_states_below_conduction_bottom_eV": 2.17, "tensile_surface_stress_averaged_over_directions_N_per_m": 1.0, "outer_atoms_move_out_from_slab_middle_A": {"O": 0.07, "Al": -0.51}}, "structure": {"cell": {"a": 6.108, "b": 15.115, "c": 8.218, "beta": 105.13}, "sites": [["Al", "4e", 0.1149, 0.1381, 0.3768], ["P", "4e", 0.1451, 0.0443, 0.718], ["P", "4e", 0.2013, 0.1627, 0.017], ["P", "4e", 0.4154, 0.6128, 0.2096], ["O", "4e", 0.0548, 0.0151, 0.3395], ["O", "4e", 0.0655, 0.1542, 0.142], ["O", "4e", 0.1497, 0.0764, 0.9024], ["O", "4e", 0.1652, 0.1216, 0.6111], ["O", "4e", 0.1746, 0.2416, 0.9076], ["O", "4e", 0.1945, 0.6581, 0.1447], ["O", "4e", 0.3743, 0.5121, 0.2536], ["O", "4e", 0.4226, 0.1148, 0.3972], ["O", "4e", 0.4656, 0.1523, 0.1084]], "relaxed_in": "r²SCAN", "starting_structure": "a measured one from the Crystallography Open Database", "slab": {"atoms": 156, "thickness_A": 21.1, "surface_cell": {"a": 6.11, "b": 17.2, "gamma": 97.2}}}, "ground_state": {"method": "r²SCAN", "program": "dft", "energy_above_hull_meV_per_atom": 0, "magnetic_order": "none"}, "notes_on_the_results": {"notes": ["The gap is wider than any in our tests, so the band edges may be off by more than in those."]}, "run_times": {"this_property": ["The learned potential PET-OMat, first guess at the structure, which DFT may not use (52 atoms): 16 s on 4 vCPUs (AMD EPYC).", "The learned potential PET-OMat, screening and relaxations of candidate slabs, 4 runs: from 3.9 min (at most 128 atoms, 1 face) to 16 min (at most 200 atoms, 6 faces) on 16 vCPUs (Intel Xeon), summing to 36 min.", "r²SCAN relaxation in a fixed cell, 6 runs (cell with vacuum): from 30 s (104 atoms, 6 k-points, 8 steps) to 85 s (104 atoms, 4 k-points, 8 steps) on 16 vCPUs, summing to 4.9 min.", "r²SCAN single point, 11 runs: from 10 s (52 atoms, 24 k-points) to 84 s (156 atoms, 6 k-points, cell with vacuum) on 16 vCPUs, summing to 6.1 min.", "r²SCAN single point (52 atoms, 4 k-points, cell with vacuum): 51 s on 4 vCPUs (Intel Xeon).", "r²SCAN single point with band energies, 4 runs: from 10 s (52 atoms, 12 k-points, bands at 1 k-point) to 2.0 min (156 atoms, 8 k-points, bands at 17 k-points, cell with vacuum) on 16 vCPUs, summing to 6.0 min.", "r²SCAN single point with band energies (52 atoms, 10 k-points, bands at 1 k-point): 13 s on 4 vCPUs (AMD EPYC).", "HSE06 single point with band energies (52 atoms, 10 k-points, bands at 1 k-point): 24 s on 32 vCPUs (AMD EPYC).", "HSE06 single point, 3 runs (cell with vacuum): from 59 s (52 atoms, 4 k-points) to 2.8 min (104 atoms, 2 k-points) on 16 vCPUs, summing to 6.0 min.", "Together these used 16 vCPU-hours.", "These runs were for 3 cuts of its faces together."]}}